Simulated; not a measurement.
{"formula": "V7Zn", "space_group": "R-3m", "property": "magnetic ground state among collinear orders", "method": {"name": "r²SCAN", "program": "dft", "known_error": "On metals of V to Ni other than oxides and halides in our tests, it told rightly whether a magnet has a net moment or is an antiferromagnet in 82 of 96, made strong magnets' net moments 14% too large on average, and gave moments to 13 of 22 that have no magnetic order. Its competing phases and elements may have used any of our builds. Put on one zero, their energies agreed within 0.13 meV per atom in nine of ten, but about one magnetic run in fifty ended in another state."}, "notes": ["The moments are spins alone, and a site's is that within a sphere whose radius is about 0.4 of its atom's shortest bond.", "A label such as V1 counts that element's sites, in the structure's order.", "Moments that are too large can reverse the polarisation's sign, as they do in iron.", "In our tests r²SCAN made most magnetic metals' net moments too large, a few by over half. A weak moment can be several times too large, and even a large one may not be real."], "caution": "Some of these results are doubtful; see the notes after them.", "structure": {"cell": {"a": 8.544, "c": 10.158}, "sites": [["V", "6c", 0, 0, 0.1232], ["V", "18h", 0.163, 0.837, 0.9567], ["V", "18h", 0.1648, 0.8352, 0.2052], ["Zn", "6c", 0, 0, 0.3761]], "relaxed_in": "r²SCAN", "starting_structure": "a calculated one from the Alexandria database"}, "values": {"magnetic_order": "ferrimagnetic", "kind_of_order_is_decided_in_this_method": false, "net_moment_μB_per_formula_unit": 0.47, "magnetisation_T": 0.051, "site_moments_μB": {"V1": 0.55, "V2": -0.44, "V3": 0.38}, "spin_polarisation_at_fermi_level_percent": -1, "list_of_orders": [{"order": "the ground state's order (spins opposed in none of the V1–V1 pairs at 2.50 Å and all of the V2–V3 pairs at 2.53 Å)", "energy_meV_per_magnetic_atom": 0}, {"order": "spins opposed in all of the V1–V1 pairs at 2.50 Å (0.4 μB on only 1/7 of the V)", "energy_meV_per_magnetic_atom": 1.5}, {"order": "no moments", "energy_meV_per_magnetic_atom": 2.2}]}, "ground_state": {"method": "r²SCAN", "program": "dft", "energy_above_hull_meV_per_atom": 24}, "notes_on_the_results": {"notes": ["By their coarse meshes of k-points, the list's energies can be several meV off.", "The polarisation is averaged over about 0.1 eV, and is negative since it favours the minority spin.", "The magnetic order is undecided, since the lowest states are too close to rank with confidence. One of them has opposed spins and no net moment, and the values are for another. Spins are parallel out to 2.51 Å, and opposed in all of the V2–V3 pairs at 2.53 Å and in all of the V1–V2 pairs at 2.55 Å. DFT often gives a metal weak moments that the real one lacks, so this one's may not be real.", "This is the lowest state found from 73 collinear starts. The list's distances and energies, per V, are from rougher runs with fewer k-points, on the structure relaxed from parallel spins. Some spins of a parallel start turned over by themselves, so there is no relaxed parallel state to compare with."]}}